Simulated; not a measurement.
{"formula": "PrPt2", "space_group": "Fd-3m", "property": "relaxed structure and ground state", "method": {"name": "PBE", "program": "our DFT code", "in_general": "The crystal is relaxed with density functional theory in our DFT code, a plane-wave PAW code, using PBE, a GGA functional, with spin. DFT starts from a learned potential's guess (PET-MAD or PET-OMat) where that lies near the starting structure, and from the starting structure too where the guess goes far. A few collinear magnetic orders are tried wherever a moment survives, and the relaxation keeps the starting symmetry unless such an order lowers it. All this is at 0 K, for perfectly ordered crystals, without zero-point energy, spin–orbit coupling, a Hubbard U or long-range dispersion forces.", "caveats": ["Holding 4f in the core can leave false steps in formation energy against La and Lu, which keep it in the valence. We haven't measured them in PBE. A frozen 4f shell overstates the lanthanides' contraction. In our r²SCAN tests against measured cells, insulators' volumes were typically 2% too large with Pr or Nd and 1 to 2% too small with Dy to Tm, against 0.5% too large with Y, La or Lu.", "Our PAW files hold the 4f electrons of Pr in the core, as those of a trivalent ion, so its 4f moments and levels are left out unless a method treats that shell by name."]}, "notes": ["Pr is calculated as trivalent, with its 4f electrons held in the core, so their moment and levels are left out. Its PAW file is pslibrary's, regenerated by Quantum ESPRESSO 7.5's atomic code with an added f projector that was set by agreement with VASP.", "Holding 4f in the core can leave false steps in formation energy against La and Lu, which keep it in the valence. We haven't measured them in PBE. A frozen 4f shell overstates the lanthanides' contraction. In our r²SCAN tests against measured cells, insulators' volumes were typically 2% too large with Pr or Nd and 1 to 2% too small with Dy to Tm, against 0.5% too large with Y, La or Lu."], "structure": {"origin_choice": 2, "cell": {"a": 7.838}, "sites": [["Pr", "8a", 0.125, 0.125, 0.125], ["Pt", "16d", 0.5, 0.5, 0.5]], "relaxed_in": "PBE", "starting_structure": "a measured one from the Crystallography Open Database", "before_relaxation": {"space_group": "Fd-3m", "origin_choice": 2, "cell": {"a": 7.709}, "sites": [["Pr", "8a", 0.125, 0.125, 0.125], ["Pt", "16d", 0.5, 0.5, 0.5]]}}, "values": {"volume_Å3_per_atom": 20.06, "density_g_per_cm3": 14.65, "formation_energy_eV_per_atom": -1.012, "band_gap_eV": 0.0, "magnetic_order_without_4f_moments": "none"}, "measured": ["Measured at an unlisted temperature: a = 7.709 Å (Cryst. Electr. Field Eff. f-Electron Magn., Proc. 4th Int. Conf. 1981, 13, 1982; COD 1538203). The relaxed volume is 5.1% larger."], "notes_on_the_results": {"notes": ["Relaxed PrPt₂: space group Fd-3m, 6 atoms in the primitive cell, 20.06 Å³ per atom, 14.65 g/cm³", "Neighbours: Pr has 12 Pt at 3.25 Å and 4 Pr at 3.39 Å. Pt has 6 Pt at 2.77 Å and 6 Pr at 3.25 Å [icosahedron].", "Formation energy: −1.012 eV per atom, from double hcp Pr (space group P6_3/mmc) and fcc Pt (space group Fm-3m).", "Magnetism: no moments. No lower state came from starting with parallel spins. Pr's 4f moment is left out, since its 4f electrons are held in the core.", "Band gap (PBE): none, so it is a metal. Its electrons could fill whole bands, but these overlap the next by at least 0.75 eV. The density of states at the Fermi level, averaged over about 0.1 eV, is 0.29 per eV per atom."]}, "run_times": {"this_calculation": ["The learned potential PET-OMat, first guess at the structure, which DFT may not use (6 atoms): 7 s on 4 vCPUs (Intel Xeon).", "Our DFT code, PBE single point, 5 runs (6 atoms): from 2 s (7×7×7 k-mesh, light settings) to 4 s (7×7×7 k-mesh, spin-polarised, light settings) on 4 vCPUs (AMD EPYC), summing to 15 s.", "Our DFT code, PBE relaxation (6 atoms, 7×7×7 k-mesh, 5 steps): 7 s on 4 vCPUs (AMD EPYC).", "Our DFT code, PBE single point with band energies, 4 runs (6 atoms, 7×7×7 k-mesh): from 2 s (bands at 21 k-points) to 9 s (bands at 234 k-points) on 4 vCPUs (AMD EPYC), summing to 18 s.", "Together these used 3.1 vCPU-minutes."]}}